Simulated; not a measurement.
{"formula": "Li2MgHgI6", "space_group": "R3", "property": "effective masses", "method": {"name": "r²SCAN+rVV10 without spin–orbit coupling or phonons, as the bare bands' conductivity masses, averaged over each edge's carriers at 300 K", "program": "The DFT code and BoltzTraP2 26.3.1", "known_error": "In our tests against HSE06 with spin–orbit coupling, r²SCAN's mean masses were 8% off for the electrons of 12 semiconductors and 13% off for the holes of nine, which were mostly too light."}, "notes": ["A carrier's mass is the harmonic mean over directions.", "The distance to the next band is the least at one k-point, among the states within 0.1 eV of the edge.", "Spin–orbit coupling on its heavy atoms can change the masses markedly.", "Coordinates of k are in the reciprocal axes of the conventional cell.", "The remaining notes are on the crystal's structure and ground state.", "The gap of a halide in r²SCAN+rVV10 is typically 25 to 35% too narrow, by our tests.", "With spin–orbit coupling a gap in r²SCAN+rVV10 is usually too narrow, so it needn't be nearer the real one than the gap without."], "caution": "Some of these results are doubtful; see the notes after them.", "structure": {"cell": {"a": 7.457, "c": 20.516}, "sites": [["Li", "3a", 0, 0, 0], ["Li", "3a", 0, 0, 0.4567], ["Mg", "3a", 0, 0, 0.6677], ["Hg", "3a", 0, 0, 0.2445], ["I", "9b", -0.0019, 0.6606, 0.3993], ["I", "9b", 0.0114, 0.3728, 0.2341]], "relaxed_in": "r²SCAN+rVV10", "starting_structure": "a calculated one from the Alexandria database"}, "values": {"electron_mass_mₑ": 1.1, "electron_masses_by_direction_mₑ": {"in the ab plane": 0.79, "along c": 11}, "electron_density_of_states_mass_mₑ": 2.9, "effective_density_of_conduction_states_at_300_K_per_cm3": 1.2e+20, "conduction_bottom_at": "Γ", "distance_to_the_next_conduction_band_eV": 1.92, "hole_mass_mₑ": 1.2, "hole_masses_by_direction_mₑ": {"in the ab plane": 3.4, "along c": 0.51}, "hole_density_of_states_mass_mₑ": 1.9, "effective_density_of_valence_states_at_300_K_per_cm3": 6.3e+19, "valence_top_at": "Γ", "distance_to_the_next_valence_band_eV": 0.02}, "ground_state": {"method": "r²SCAN+rVV10", "program": "dft", "energy_above_hull_meV_per_atom": 35, "magnetic_order": "none"}, "notes_on_the_results": {"notes": ["With spin–orbit coupling the conduction bottom is at a point near k = (0.69, −0.35, 0.04), so the electrons' masses may differ from these.", "The remaining notes are on the crystal's structure and ground state.", "The crystal's strongest bonds, judged by their lengths, formed layers before its relaxation, and now form a three-dimensional network."]}, "run_times": {"this_property": ["r²SCAN+rVV10 single point with band energies, 2 runs (10 atoms, 3×3×3 k-mesh): 25 s (bands at 35 k-points) and 28 s (bands at 38 k-points) on 4 vCPUs (Intel Xeon).", "r²SCAN+rVV10 single point with band energies, 4 runs (10 atoms, 3×3×3 k-mesh): from 27 s (bands at 320 k-points) to 83 s (bands at 266 k-points) on 16 vCPUs (Intel Xeon), summing to 3.2 min.", "BoltzTraP2, band interpolation and Boltzmann transport (10 atoms, 6 bands, 569 irreducible k-points): 24 s on 4 vCPUs (AMD EPYC).", "Together these used 56 vCPU-minutes."]}}